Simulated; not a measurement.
{"formula": "KY(SeO3)2", "space_group": "Pnma", "property": "band gap", "method": {"name": "HSE06, without phonons or spin–orbit coupling, but for the values that name the coupling", "program": "dft", "known_error": "In our tests on crystals other than halides to which it gave 4 to 6 eV, HSE06 missed 14 measured band gaps by 0.4 eV on average, nearly always too narrow, and 28 edges of absorption by as much, either way."}, "notes": ["HSE06's band edges were sought on its k-mesh, at points where the ground state's bands lie at or near their edges, and where its own levels pointed to a narrower gap. So a place that symmetry doesn't fix is usually taken from those bands, and is only rough.", "Coordinates of k are in the reciprocal axes of the conventional cell."], "values": {"band_gap_eV": 5.71, "gap_type": "direct", "valence_top_at": "near k = (0, 0.08, 0)", "conduction_bottom_at": "near k = (0, 0.08, 0)", "least_direct_gap_eV": 5.71, "band_gap_with_spin_orbit_eV": 5.7}, "structure": {"cell": {"a": 13.432, "b": 5.737, "c": 8.705}, "sites": [["K", "4c", 0.1245, 0.25, 0.0053], ["Y", "4c", 0.4027, 0.25, 0.1925], ["Se", "4c", 0.2057, 0.25, 0.4885], ["Se", "4c", 0.4313, 0.25, 0.7802], ["O", "4c", 0.3255, 0.25, 0.4247], ["O", "4c", 0.475, 0.25, 0.9623], ["O", "8d", 0.0057, 0.5206, 0.2029], ["O", "8d", 0.2085, 0.0186, 0.6101]], "relaxed_in": "r²SCAN", "starting_structure": "a measured one from the Crystallography Open Database"}, "ground_state": {"method": "r²SCAN", "program": "dft", "energy_above_hull_meV_per_atom": 0, "band_gap_eV": 4.74, "magnetic_order": "none"}, "notes_on_the_results": {"notes": ["The conduction bands are as low at a point near k = (0, 0.1, 0.27), to within 0.01 eV.", "The gap with spin–orbit coupling is HSE06's, less the 0.01 eV that the coupling takes from the gap in r²SCAN on this structure."]}, "run_times": {"this_property": ["HSE06 single point with band energies (40 atoms, 18 k-points, bands at 8 k-points): 38 s on 32 vCPUs (AMD EPYC).", "r²SCAN+SOC single point with band energies (40 atoms, 16 k-points, with a search for the band edges over many further k-points): 78 s on 16 vCPUs (AMD EPYC).", "Together these used 41 vCPU-minutes.", "Of these, the runs added for a study of the band edges with spin–orbit coupling (methods run: r²SCAN+SOC) used 21 vCPU-minutes.", "A calculation may also rest on runs that weren't added for it."]}}